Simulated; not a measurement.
{"material": "amorphous Ta₅₂Ba₁₉Ti₁₇W₁₂ oxide", "nominal_atomic_percent": {"Ba": 5.96, "O": 68.65, "Ta": 16.3, "Ti": 5.33, "W": 3.76}, "how_its_cells_were_made": "The learned potential PET-MAD-S 1.6 cooled 6 melts of about 98 atoms (starting temperature 4000 to 4400 K) at 88 to 98 K/ps, with its pressure corrected to DFT's, to 45% of their starting temperature, and then to 300 K in a few ps. VASP, in r²SCAN+rVV10 without spin, then relaxed each glass's atoms and volume at 0 K. Springs kept the hot anions from pairing. So fast a quench leaves more disorder than a real glass has, and the composition may really crystallise or unmix.", "cell": "Number 6 of 6. One cell's values scatter about the glass's.", "atoms_in_the_cell": {"Ba": 5, "O": 67, "Ta": 16, "Ti": 5, "W": 4}, "structure": {"method": "A learned potential's quench, last relaxed in r²SCAN+rVV10 by our DFT code.", "cubic_cell_side_angstrom": 11.271, "positions_angstrom": {"Ba": [[9.27, 11.01, 3.2], [9.67, 2.97, 0.59], [7.77, 5.12, 8.07], [10.03, 8.7, 7.54], [0.75, 6.33, 3.94]], "O": [[11.12, 6.59, 9.0], [9.17, 5.0, 10.35], [8.97, 9.9, 0.87], [6.11, 6.67, 6.82], [4.76, 1.39, 9.7], [4.16, 2.4, 5.83], [4.06, 7.21, 8.47], [5.08, 0.79, 3.53], [3.16, 10.22, 4.49], [1.16, 4.16, 8.83], [4.31, 0.44, 0.74], [2.16, 0.74, 9.63], [1.05, 2.82, 10.98], [4.64, 0.12, 6.52], [0.28, 5.37, 0.43], [3.01, 2.56, 8.0], [5.25, 7.03, 4.62], [2.61, 5.53, 7.17], [4.19, 7.85, 0.05], [5.54, 6.13, 2.09], [4.33, 4.96, 5.57], [4.33, 10.07, 9.04], [1.7, 0.93, 5.21], [1.13, 3.85, 2.58], [3.37, 3.01, 1.1], [10.68, 2.0, 4.96], [6.54, 10.64, 11.0], [8.81, 2.79, 8.03], [1.86, 7.44, 1.74], [0.44, 6.98, 6.37], [6.83, 5.12, 4.3], [7.69, 7.65, 3.45], [5.02, 3.47, 3.21], [8.45, 2.41, 2.95], [6.05, 5.83, 9.95], [2.84, 1.77, 3.29], [6.53, 0.43, 8.03], [6.87, 7.88, 0.38], [0.06, 1.36, 2.47], [7.86, 1.71, 10.28], [0.71, 10.51, 7.6], [10.52, 4.54, 6.86], [10.63, 10.21, 5.19], [8.97, 7.8, 9.95], [8.36, 3.44, 5.5], [3.35, 5.67, 3.11], [0.35, 2.1, 7.34], [7.31, 9.32, 6.53], [10.61, 1.45, 9.63], [5.91, 3.21, 7.7], [6.16, 2.12, 1.17], [1.67, 3.75, 5.26], [0.06, 8.29, 11.05], [8.62, 6.99, 5.97], [2.98, 7.58, 5.25], [2.33, 10.0, 0.19], [6.5, 8.74, 9.0], [7.87, 4.88, 2.02], [8.78, 10.44, 9.29], [5.94, 9.4, 4.31], [9.96, 4.68, 3.68], [4.69, 8.8, 6.46], [9.55, 0.7, 6.97], [9.33, 6.92, 1.23], [4.0, 8.38, 2.62], [3.05, 5.5, 0.35], [0.22, 9.63, 2.29]], "Ta": [[3.54, 11.1, 10.39], [10.18, 6.43, 10.79], [0.14, 0.22, 6.23], [0.6, 5.64, 7.6], [8.03, 9.33, 10.75], [4.91, 1.77, 7.74], [7.07, 7.72, 5.44], [0.96, 2.25, 3.73], [3.73, 0.78, 4.78], [5.81, 9.97, 7.6], [5.32, 7.43, 9.87], [7.54, 6.77, 1.83], [9.0, 1.02, 8.83], [4.15, 6.79, 6.58], [1.16, 2.31, 9.03], [1.82, 4.11, 0.82]], "Ti": [[2.96, 3.77, 6.41], [4.5, 1.87, 1.98], [6.24, 1.14, 10.95], [9.85, 2.83, 6.51], [3.77, 6.75, 1.44]], "W": [[8.35, 4.0, 3.72], [1.14, 8.9, 1.01], [4.27, 8.79, 4.31], [4.99, 5.13, 3.76]]}}, "density": {"method": "The volume that VASP's r²SCAN+rVV10 gave after the learned potential's quench.", "known_error": "It was 4% from the measured density (root mean square) in 45 oxide glasses and dense films.", "g_per_cm3": 6.53}, "thermal_conductivity": {"method": "Calculated by the harmonic theory of Allen and Feldman, in r²SCAN+rVV10 without spin, by our plane-wave PAW DFT code. That relaxed the cell's atoms again at its volume, to 0.003 eV/Å, and found its force constants by perturbation theory, at 500 eV and Γ. They were interpolated to 4×4×4 wavevectors, with the long-ranged forces of the Born charges. A mode's diffusivity sums its couplings to the others by the heat flux, and we gave that sum's delta function a Gaussian's standard deviation of 1.1 meV, which is four spacings of the lower half of the modes. The modes have Bose–Einstein statistics, and the structure is frozen at every temperature. Anharmonicity, the long free paths of sound waves, any electrons' heat and a film's interfaces are left out.", "known_error": "It usually reads low, and it failed its check on films. For about 55 bulk oxide glasses at room temperature, it gave a median 0.8 of the measured value, and 0.65 to 1.1 for eight in ten. About a quarter of those were measured as diffusivities, which we multiplied by our own heat capacities. For 19 oxide and nitride films the median was 0.8 too, but that range was 0.5 to 1.6, and it predicted the changes between one laboratory's films no better than assuming none. In–Zn and In–Ga–Zn oxides read 0.45 to 0.75, and no oxide of Hf or Zr could be checked. Other temperatures are nearly unchecked, and the cold values can be much lower still, as Si₃N₄'s was at 100 K.", "at_300_k_w_per_m_k": 0.576, "along_x_y_and_z_at_300_k_w_per_m_k": [0.532, 0.574, 0.621], "by_temperature_w_per_m_k": {"100 K": 0.304, "150 K": 0.404, "200 K": 0.478, "250 K": 0.534, "300 K": 0.576, "400 K": 0.631, "500 K": 0.664, "600 K": 0.684}}, "dielectric_response": {"method": "Perturbation theory in r²SCAN+rVV10 by our DFT code, on a shifted 2×2×2 mesh, with the ions' part from the harmonic modes at Γ. One soft mode can dominate that part in a cell.", "known_error": "These weren't themselves checked against measurements. In 356 oxide cells both constants were a median 2% above those of a method in VASP, whose static constant erred by about 25% against measured oxides. That one was 1.6 to 1.8 times too high for five of nine films with much La or Zr, and only 0.4 to 0.6 of the four highest measured constants, those of Nb₂O₅, SrTa₂O₆, LaLuO₃ and a bismuth borate.", "electronic_dielectric_constant": 4.03, "static_dielectric_constant": 17.3, "mean_born_charges_e": {"Ba": 2.95, "O": -2.31, "Ta": 5.81, "Ti": 5.1, "W": 5.45}}, "run_times": ["r²SCAN+rVV10 relaxation, perturbation theory with a field and Allen–Feldman sums in our DFT code (97 atoms): 611 s on 16 vCPUs (AMD EPYC)."]}